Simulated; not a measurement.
{"formula": "Li2Si2O5", "space_group": "Pbcn", "property": "band gap", "method": {"name": "HSE06, without phonons or spin–orbit coupling, but for the values that name the coupling", "program": "dft"}, "notes": ["HSE06's band edges were sought on its k-mesh, at points where the ground state's bands lie at or near their edges, and where its own levels pointed to a narrower gap. So a place that symmetry doesn't fix is usually taken from those bands, and is only rough.", "Coordinates of k are in the reciprocal axes of the conventional cell."], "structure": {"cell": {"a": 5.66, "b": 4.789, "c": 14.639}, "sites": [["Li", "8d", 0.0983, 0.192, 0.0509], ["Si", "8d", 0.0937, 0.3072, 0.8519], ["O", "4c", 0, 0.7568, 0.25], ["O", "8d", 0.0763, 0.2111, 0.5681], ["O", "8d", 0.1495, 0.3561, 0.3614]], "relaxed_in": "r²SCAN", "starting_structure": "a measured one from the Crystallography Open Database"}, "values": {"band_gap_eV": 7.27, "gap_type": "indirect", "valence_top_at": "near k = (0, 0.44, 0)", "conduction_bottom_at": "Γ", "least_direct_gap_eV": 7.41, "least_direct_gap_at": "Γ", "band_gap_with_spin_orbit_eV": 7.27}, "ground_state": {"method": "r²SCAN", "program": "dft", "energy_above_hull_meV_per_atom": 2, "band_gap_eV": 6.12, "magnetic_order": "none"}, "notes_on_the_results": {"notes": ["Spin–orbit coupling doesn't change the gap in r²SCAN on this structure, and so is taken not to change HSE06's."], "on_the_method": {"known_error": "In our tests on 19 crystals other than halides to which it gave over 6 eV, HSE06 missed the measured gap, mostly an edge of absorption, by 0.65 eV on average, and was usually too narrow."}}, "run_times": {"this_property": ["HSE06 single point with band energies (36 atoms, 18 k-points, bands at 8 k-points): 58 s on 16 vCPUs (AMD EPYC).", "r²SCAN+SOC single point with band energies (36 atoms, 24 k-points, with a search for the band edges over many further k-points): 26 s on 16 vCPUs (AMD EPYC).", "Together these used 22 vCPU-minutes.", "Of these, the runs added for a study of the band edges with spin–orbit coupling (methods run: r²SCAN+SOC) used 6.9 vCPU-minutes.", "A calculation may also rest on runs that weren't added for it."]}}